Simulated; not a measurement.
{"formula": "GdFeO3", "space_group": "Pnma", "property": "how the gap and the moments change with volume and pressure", "method": {"name": "a calculation under pressure, starting from the crystal as relaxed in optB88-vdW", "program": "VASP 6.6.1", "run_in": "optB88-vdW", "as_run": ["VASP calculated the response to pressure, in optB88-vdW."], "in_general": "The crystal is held at 2% less and more volume, or 1% if its gap is narrow, with its shape and atoms relaxed, in the ground state's own method and magnetic order. The gap is that method's own, and not a hybrid's. No slope counts where the two sides differ widely, as when another band edge or spin state takes over. Our DFT code, VASP or ABINIT gives each cell's forces, stress, moments and levels. Our own scripts choose the cells, relax their atoms outside our DFT code, correct VASP's stress for its cutoff and take differences."}, "notes": ["These calculations were built for searches that have targets. A number that is said to meet or count for no target, or not to be judged, is one that we don't rely on."], "caution": "Some of these results are doubtful; see the notes after them.", "structure": {"cell": {"a": 5.667, "b": 7.653, "c": 5.335}, "sites": [["Gd", "4c", 0.0685, 0.25, 0.4821], ["Fe", "4a", 0, 0, 0], ["O", "4c", 0.4657, 0.25, 0.6045], ["O", "8d", 0.1963, 0.5537, 0.6948]], "relaxed_in": "optB88-vdW", "starting_structure": "a measured one from the Crystallography Open Database"}, "values": {"gap's_slope_with_the_logarithm_of_the_volume_in_eV": null, "gap's_slope_with_pressure_in_meV_per_GPa": null, "least_direct_gap's_slope_with_the_logarithm_of_the_volume_in_eV": null, "growth_of_the_moments_for_1%_more_volume_in_%": 0.15, "bulk_modulus_under_hydrostatic_pressure_in_GPa": 173}, "notes_on_the_results": {"notes": ["VASP calculated the response to pressure, in optB88-vdW.", "Under pressure: with 2% less and more volume (steps of 0.02 in ln V), and the shape and atoms relaxed, in the same magnetic order, the pressure changes by +3.60 and −3.32 GPa, which is a bulk modulus of 173 GPa. Each 1% of volume changes a by 0.29%, b by 0.36% and c by 0.34%.", "The optB88-vdW gap changes by −56 meV when squeezed and by +45 meV when stretched. Those make no single slope. The squeezed side alone gives a dE/d ln V of 2.79 eV and the stretched side 2.23, and neither counts for a target.", "The least direct gap changes by −56 meV when squeezed and by +45 meV when stretched. Those make no single slope. The squeezed side alone gives a dE/d ln V of 2.79 eV and the stretched side 2.23, and neither counts for a target.", "The integral of the spin density's size, which is 2.18 μB per atom, changes by −0.31% when squeezed and by +0.28% when stretched, so d ln m/d ln V is 0.15."]}, "run_times": {"this_calculation": ["The learned potential PET-OMat, finite-difference Hessian to precondition DFT's relaxation, 8 runs (20 atoms): 8 to 19 s each on 4 vCPUs, summing to 1.7 min.", "VASP, optB88-vdW relaxation in a fixed cell, 8 runs (20 atoms, 180 k-points, spin-polarised): from 18 min (3 steps) to 26 min (4 steps) on 32 vCPUs, summing to 2.8 h.", "VASP, optB88-vdW single point with band energies, 3 runs (20 atoms, 180 k-points, spin-polarised): from 23 min (bands at 81 k-points) to 31 min (bands at 76 k-points) on 32 vCPUs (AMD EPYC), summing to 81 min.", "Together these used 134 vCPU-hours."]}}